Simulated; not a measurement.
{"formula": "CoRh5Ir2", "space_group": "I4/mmm", "property": "relaxed structure and formation energy", "method": {"name": "r²SCAN", "program": "dft", "known_error": "On magnetic metals in our tests, it missed measured formation enthalpies by 0.08 eV per atom and volumes by 2% on average. Its competing phases and elements may have used any of our builds. Put on one zero, their energies agreed within 0.13 meV per atom in nine of ten, but about one magnetic run in fifty ended in another state."}, "notes": ["A learned potential took the relaxation's first steps, and DFT finished it. No distortion of lower symmetry was looked for, except any that an order of spins or orbitals brings, so the crystal may be unstable against one.", "The values with spin–orbit coupling rest on a further run, with no atom moved and the spins started along c. All the others leave it out.", "The hull is built from a list of measured and predicted phases of these elements, in the same method. Most of those were relaxed by a learned potential and then loosely by DFT, which in a few left the potential's cell as it was.", "In our tests the cohesive energies of 22 transition metals missed by 0.4 eV per atom on average, and a compound carries its elements' errors in proportion.", "The states at the Fermi level are averaged over about 0.1 eV.", "A label such as Rh1 counts that element's sites, in the structure's order.", "The formation energy is relative to ferromagnetic fcc Co (lower in r²SCAN than its usual form), fcc Rh and fcc Ir.", "Our list of phases has no other structure of this formula, so none was compared.", "r²SCAN puts the magnetic metals Cr, Fe and Co too low in energy beside many of their compounds, so one that has been made can seem unstable, most of all where that element is among its competing phases. In our tests, the formation energies of CoSb, Co₂P, Zr₂Co, HfCo₂, FeGe, FeSi and Cr₃Si lay about 0.1 to 0.2 eV per atom above measured ones, but those of Pt's alloys with Cr or Fe (CrPt₃, FePt, FePt₃ and Fe₃Pt) lay about as far below.", "r²SCAN can give a metal moments that are too large, or that the real one lacks, and can choose the wrong order."], "values": {"formation_energy_eV_per_atom": 0.012, "energy_above_hull_meV_per_atom": 38, "cohesive_energy_eV_per_atom": 5.76, "band_gap_eV": 0.0, "states_at_fermi_level_per_eV_per_atom": 1.01, "unenhanced_sommerfeld_coefficient_mJ_per_K2_per_mol_of_atoms": 2.38, "density_g_per_cm3": 14.63, "volume_Å3_per_atom": 13.59, "magnetic_order": "antiferromagnetic", "kind_of_order_is_decided_in_this_method": true, "net_moment_μB_per_formula_unit": 0.0, "formation_energy_with_spin_orbit_eV_per_atom": 0.006, "band_gap_with_spin_orbit_eV": 0.0, "states_at_fermi_level_with_spin_orbit_per_eV_per_atom": 1.02, "dimensions_of_bonding": 3, "is_polar": false, "nearest_neighbours_Å": {"Co–Rh": 2.66, "Rh–Rh": 2.66, "Rh–Ir": 2.68}, "neighbours": {"Co": "12 Rh (8 at 2.66 and 4 at 2.68 Å) [cuboctahedron]", "Rh1": "8 Rh at 2.66 Å and 4 Co at 2.68 Å [cuboctahedron]", "Rh2": "2 Co at 2.66 Å, 6 Rh (2 at 2.66 and 4 at 2.68 Å) and 4 Ir (2 at 2.68 and 2 at 2.70 Å) [cuboctahedron]", "Ir": "8 Rh (4 at 2.68 and 4 at 2.70 Å) and 4 Ir at 2.69 Å [cuboctahedron]"}, "shortest_distances_of_other_pairs_Å": {"Co–Ir": 3.76, "Co–Co": 3.8}, "lowest_mixture_of_other_formulas": [{"formula": "Rh2Ir", "space_group": "Immm", "share_of_atoms": 0.723, "formation_energy_eV_per_atom": -0.025, "structure_is_from": "Alexandria"}, {"formula": "Co7Rh6", "space_group": "R-3m", "share_of_atoms": 0.232, "formation_energy_eV_per_atom": -0.029, "structure_is_from": "our own calculations"}, {"formula": "Rh4Ir", "space_group": "I4/m", "share_of_atoms": 0.045, "formation_energy_eV_per_atom": -0.018, "structure_is_from": "Alexandria"}], "energy_above_that_mixture_meV_per_atom": 38}, "structure": {"cell": {"a": 3.797, "c": 15.084}, "sites": [["Co", "2a", 0, 0, 0], ["Rh", "2b", 0, 0, 0.5], ["Rh", "8g", 0, 0.5, 0.1238], ["Ir", "4e", 0, 0, 0.2493]], "relaxed_in": "r²SCAN", "before_relaxation": {"source": "a calculated one from the Alexandria database", "space_group": "I4/mmm", "cell": {"a": 3.829, "c": 15.229}, "sites": [["Co", "2a", 0, 0, 0], ["Rh", "2b", 0, 0, 0.5], ["Rh", "8g", 0, 0.5, 0.1237], ["Ir", "4e", 0, 0, 0.25]]}}, "run_times": {"relaxation_and_ground_state": ["The learned potential PET-OMat, first guess at the structure, which DFT may not use (8 atoms): 11 s on 4 vCPUs (AMD EPYC).", "r²SCAN single point, 7 runs: from 10 s (8 atoms, 400 k-points, light settings) to 39 s (16 atoms, 200 k-points, spin-polarised, light settings) on 4 vCPUs (AMD EPYC), summing to 2.5 min.", "r²SCAN single point, 3 runs (16 atoms, spin-polarised): from 16 s (200 k-points, light settings) to 26 s (450 k-points) on 16 vCPUs (AMD EPYC), summing to 62 s.", "r²SCAN relaxation, 3 runs (spin-polarised): from 9 s (8 atoms, 400 k-points, 5 steps) to 54 s (16 atoms, 450 k-points, 4 steps) on 16 vCPUs (AMD EPYC), summing to 97 s.", "r²SCAN single point with band energies (16 atoms, 450 k-points, bands at 282 k-points, spin-polarised): 90 s on 16 vCPUs (AMD EPYC).", "r²SCAN single point with density of states (16 atoms, 96 k-points, 768-point k-mesh for the density of states, spin-polarised): 40 s on 16 vCPUs (AMD EPYC).", "r²SCAN+SOC single point with density of states (16 atoms, 96 k-points, 768-point k-mesh for the density of states): 2.4 min on 16 vCPUs (AMD EPYC).", "Together these used 2.1 vCPU-hours."]}}